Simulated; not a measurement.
{"formula": "RbTcO3", "space_group": "P-1", "property": "a calculation that gave no result", "of": {"calculation": "magnetocrystalline anisotropy", "settings": {"functional": "r2SCAN", "self-consistent": false}}, "method": {"name": "magnetocrystalline anisotropy, for the crystal as relaxed in r²SCAN", "program": "dft"}, "notes": ["The remaining notes are on the crystal's structure and ground state.", "r²SCAN can choose the wrong magnetic order, or give one to a crystal that really has none."], "caution": "The crystal's structure or ground state is in some doubt; see the notes after the results.", "structure": {"cell": {"a": 5.121, "b": 6.24, "c": 6.718, "alpha": 114.88, "beta": 98.5, "gamma": 91.96}, "sites": [["Rb", "2i", 0.2455, 0.321, 0.1751], ["Tc", "2i", 0.2284, 0.9717, 0.5547], ["O", "2i", 0.01, 0.778, 0.2889], ["O", "2i", 0.2555, 0.8816, 0.7706], ["O", "2i", 0.4636, 0.2142, 0.5689]], "relaxed_in": "r²SCAN", "starting_structure": "a calculated one from the Alexandria database"}, "ground_state": {"method": "r²SCAN", "program": "dft", "energy_above_hull_meV_per_atom": 8, "magnetic_order": "antiferromagnetic"}, "notes_on_the_results": {"notes": ["The anisotropy is not settled, since second variation couldn't be solved, and self-consistent runs alone aren't made for an order of so low a symmetry. The finest k-mesh has 60 points, with a smearing of 0.05 eV.", "The remaining notes are on the crystal's structure and ground state.", "Learned potentials relaxed some other structures of this formula and put them higher, and DFT didn't calculate them, so one may still be lower.", "Without a U, the gap in r²SCAN of a compound with moments on an open d shell can be several times too narrow."]}, "run_times": {"this_calculation": ["r²SCAN single point with force-theorem magnetic anisotropy, stopped by an error (10 atoms, 60 k-points, spin-polarised): 19 s on 16 vCPUs (AMD EPYC).", "r²SCAN single point (10 atoms, 60 k-points, spin-polarised): 96 s on 4 vCPUs (Intel Xeon).", "pymatgen, Ewald sums of magnetic dipoles: 1 s on 4 vCPUs (AMD EPYC).", "Together these used 12 vCPU-minutes."]}}